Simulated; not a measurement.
{"series": "O crossing amorphous alloys that are about half Co", "what_changes": "the other metal", "about": "These values are gathered from the members' own records, and the series may have further members that aren't given here. A pair of members is compared in the methods that have both. The methods disagree on it if two put it in opposite orders, each by more than any stated margin, and it's otherwise too close to tell if one is within that margin. Signs are counted likewise. A percentage is null where the mean size is within the margin. Agreement between methods doesn't show that they're right.", "quantities": [{"quantity": "the solution energy at a cell's lowest site, from the element's gas (or diamond, or α-boron), in eV", "methods_and_checks": ["Plane-wave PAW DFT in VASP 6.6.1, as means over periodic cells of 100 to 120 atoms that learned potentials quenched. The learned potential PET-MAD-S 1.6 mapped the guest's sites and hops. PBEsol chose among them, and relaxed the lowest site and the highest saddle. r²SCAN and RPBE are single points on those structures, scaled to their own volumes of the host, and may themselves prefer others. r²SCAN overstates this host's moments. No value includes vibrations, and the search can miss a lower site or chain. Between the cells of one glass, the activation energy of diffusion has a standard deviation of about 15%. The solution energy's is 0.06 eV for H in alloys and 0.2 eV in nitrides and carbides (of a typical 0.4 eV), 0.2 to 0.3 eV for N, O and F (about 10%), 0.3 to 0.4 eV for B, C and Cl (35 to 50%), and 0.2, 0.45 and 0.7 eV for He, S and Ar (about 20%). Br's is 0.7 eV, as large as its typical value. A smaller difference between two hosts may be chance. This sort of case hasn't been checked against measurements. For H in metallic glasses, the same calculation mostly gave barriers that were too high, by 30 to 80%, and too low a D."], "members": [{"member": "amorphous Co₅₀Zr₅₀"}, {"member": "amorphous Co₅₀Ta₅₀"}, {"member": "amorphous Co₅₅W₄₅"}]}, {"quantity": "the activation energy of permeation: the highest saddle on the lowest endless chain, from the element's gas (or diamond, or α-boron), in eV", "methods_and_checks": ["Plane-wave PAW DFT in VASP 6.6.1, as means over periodic cells of 100 to 120 atoms that learned potentials quenched. The learned potential PET-MAD-S 1.6 mapped the guest's sites and hops. PBEsol chose among them, and relaxed the lowest site and the highest saddle. r²SCAN and RPBE are single points on those structures, scaled to their own volumes of the host, and may themselves prefer others. r²SCAN overstates this host's moments. No value includes vibrations, and the search can miss a lower site or chain. Between the cells of one glass, the activation energy of diffusion has a standard deviation of about 15%. The solution energy's is 0.06 eV for H in alloys and 0.2 eV in nitrides and carbides (of a typical 0.4 eV), 0.2 to 0.3 eV for N, O and F (about 10%), 0.3 to 0.4 eV for B, C and Cl (35 to 50%), and 0.2, 0.45 and 0.7 eV for He, S and Ar (about 20%). Br's is 0.7 eV, as large as its typical value. A smaller difference between two hosts may be chance. This sort of case hasn't been checked against measurements. For H in metallic glasses, the same calculation mostly gave barriers that were too high, by 30 to 80%, and too low a D."], "members": [{"member": "amorphous Co₅₀Zr₅₀"}, {"member": "amorphous Co₅₀Ta₅₀"}, {"member": "amorphous Co₅₅W₄₅"}]}, {"quantity": "the activation energy of diffusion: the highest saddle on the lowest endless chain, over the lowest site, in eV", "methods_and_checks": ["Plane-wave PAW DFT in VASP 6.6.1, as means over periodic cells of 100 to 120 atoms that learned potentials quenched. The learned potential PET-MAD-S 1.6 mapped the guest's sites and hops. PBEsol chose among them, and relaxed the lowest site and the highest saddle. r²SCAN and RPBE are single points on those structures, scaled to their own volumes of the host, and may themselves prefer others. r²SCAN overstates this host's moments. No value includes vibrations, and the search can miss a lower site or chain. Between the cells of one glass, the activation energy of diffusion has a standard deviation of about 15%. The solution energy's is 0.06 eV for H in alloys and 0.2 eV in nitrides and carbides (of a typical 0.4 eV), 0.2 to 0.3 eV for N, O and F (about 10%), 0.3 to 0.4 eV for B, C and Cl (35 to 50%), and 0.2, 0.45 and 0.7 eV for He, S and Ar (about 20%). Br's is 0.7 eV, as large as its typical value. A smaller difference between two hosts may be chance. This sort of case hasn't been checked against measurements. For H in metallic glasses, the same calculation mostly gave barriers that were too high, by 30 to 80%, and too low a D."], "members": [{"member": "amorphous Co₅₀Zr₅₀"}, {"member": "amorphous Co₅₀Ta₅₀"}, {"member": "amorphous Co₅₅W₄₅"}]}]}